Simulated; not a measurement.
{"formula": "Sr3EuCl8", "space_group": "I4/mmm", "property": "phonon spectrum", "method": {"name": "harmonic phonons by finite displacements in r²SCAN+rVV10", "program": "The DFT code for the forces and phonopy 4.13 for the interpolation, with our own scripts for the force constants and sums", "known_error": "In our tests of r²SCAN on magnetic insulators, mostly with a U, the highest optical frequency at Γ, without any longitudinal shift, was typically 1% from the measured one and at worst 35% (17 crystals), and the entropy, which lacks the spins' part, up to 22% too low (4)."}, "notes": ["The force constants are from frozen waves at 4 distinct wavevectors, on a superlattice that is at least 13 Å across.", "The LO–TO splitting is from Born charges and ε∞ found by perturbation theory with PBEsol+U, on the crystal as relaxed in PBEsol+U, with a U of 8.8 eV on Eu, so the longitudinal modes and the highest frequency are less sure than the rest.", "The optical frequencies at Γ are without the shift of the longitudinal modes.", "The sums over the modes are given whether or not the crystal survives to each temperature, and leave out anharmonicity, thermal expansion and the spins' part.", "An instability between the calculated wavevectors could be missed, as could a weak one to a uniform strain.", "The Debye temperature is that of a Debye spectrum with the same mean frequency, and can lie far from the usual one, which rests on the sound waves.", "The dispersion's lines are in the reciprocal axes of the conventional cell, and run from Γ up to the wave that doubles the primitive cell. A point with * is interpolated, which is least sure for the lowest branches, and can make a real mode imaginary. At ζ = 0 the longitudinal modes have their shift for that direction.", "Wavevectors q are in the reciprocal axes of the conventional cell.", "The remaining notes are on the crystal's structure and ground state.", "r²SCAN can make the volume of a compound of divalent Eu 5% too small.", "r²SCAN puts europium's filled 4f states too high, so the real gap may be much wider than r²SCAN's.", "r²SCAN+rVV10 can choose the wrong magnetic order, or give one to a crystal that really has none."], "caution": "The crystal's structure or ground state is in some doubt; see the notes after the results.", "values": {"has_imaginary_modes": false, "highest_frequency_cm-1": 226, "optical_frequencies_at_gamma_cm-1": [73, 75, 75, 77, 86, 90, 94, 95, 96, 106, 106, 107, 107, 119, 119, 140, 144, 144, 150, 164, 164, 164, 164, 191, 191, 191, 198, 198, 203, 206, 210, 211, 216], "highest_longitudinal_frequency_at_gamma_cm-1": 225, "frequencies_at_zone_boundary_cm-1": {"q = (0, 0, 1)": [41, 41, 45, 45, 69, 76, 78, 78, 79, 84, 101, 107, 107, 107, 107, 108, 125, 125, 135, 135, 148, 148, 150, 153, 194, 194, 195, 195, 196, 198, 198, 199, 216, 217, 217, 226], "q = (1/2, 0, 1/2)": [48, 53, 53, 61, 67, 80, 82, 87, 100, 108, 108, 108, 116, 117, 122, 124, 129, 133, 146, 151, 152, 155, 162, 163, 166, 168, 184, 186, 193, 195, 198, 200, 208, 209, 211, 217], "q = (1/2, 1/2, 0)": [59, 59, 59, 69, 69, 70, 70, 72, 106, 117, 118, 126, 128, 134, 156, 157, 158, 159, 163, 165, 165, 165, 165, 165, 166, 168, 171, 171, 172, 174, 182, 182, 187, 189, 206, 209]}, "dispersion_cm-1": {"(ζ, 0, 0)": {"ζ = 0": [0, 0, 0, 73, 75, 76, 77, 86, 90, 94, 95, 96, 106, 107, 107, 107, 119, 119, 140, 144, 150, 163, 164, 164, 164, 191, 191, 191, 198, 198, 203, 206, 210, 211, 216, 224], "ζ = 1/2*": [43, 43, 64, 66, 67, 70, 80, 93, 95, 102, 105, 107, 114, 118, 123, 128, 132, 133, 151, 157, 157, 159, 159, 163, 164, 171, 172, 188, 188, 194, 195, 204, 208, 208, 211, 222], "ζ = 1": [41, 41, 45, 45, 69, 76, 78, 78, 79, 84, 101, 107, 107, 107, 107, 108, 125, 125, 135, 135, 148, 148, 150, 153, 194, 194, 195, 195, 196, 198, 198, 199, 216, 217, 217, 226]}, "(ζ, ζ, 0)": {"ζ = 0": [0, 0, 0, 73, 75, 76, 77, 86, 90, 94, 95, 96, 106, 107, 107, 107, 119, 119, 140, 144, 150, 163, 164, 164, 164, 191, 191, 191, 198, 198, 203, 206, 210, 211, 216, 224], "ζ = 1/4*": [31, 43, 65, 67, 70, 78, 82, 85, 90, 101, 112, 114, 121, 124, 125, 127, 128, 129, 137, 141, 152, 164, 165, 166, 166, 182, 183, 191, 192, 193, 194, 196, 204, 205, 213, 216], "ζ = 1/2": [59, 59, 59, 69, 69, 70, 70, 72, 106, 117, 118, 126, 128, 134, 156, 157, 158, 159, 163, 165, 165, 165, 165, 165, 166, 168, 171, 171, 172, 174, 182, 182, 187, 189, 206, 209]}, "(0, 0, ζ)": {"ζ = 0": [0, 0, 0, 73, 75, 75, 77, 86, 90, 94, 95, 96, 106, 106, 107, 107, 119, 119, 144, 144, 146, 164, 164, 164, 164, 191, 191, 191, 198, 198, 203, 206, 210, 211, 216, 225], "ζ = 1/2*": [22, 22, 54, 63, 63, 74, 81, 84, 85, 88, 88, 103, 103, 106, 117, 117, 125, 125, 135, 136, 136, 144, 144, 181, 189, 189, 192, 192, 197, 197, 199, 202, 214, 214, 217, 225], "ζ = 1": [41, 41, 45, 45, 69, 76, 78, 78, 79, 84, 101, 107, 107, 107, 107, 108, 125, 125, 135, 135, 148, 148, 150, 153, 194, 194, 195, 195, 196, 198, 198, 199, 216, 217, 217, 226]}}, "density_of_states": {"bin_width_cm-1": 20, "percent_of_modes": [0, 1, 5, 11, 7, 11, 14, 11, 9, 18, 11, 1]}, "mean_frequency_cm-1": 138, "mean_frequency_by_element_cm-1": {"Sr": 109, "Eu": 79, "Cl": 156}, "debye_temperature_of_the_mean_frequency_K": 264, "widest_gap_cm-1": 0, "zero_point_energy_meV_per_atom": 25.6, "vibrational_free_energy_meV_per_atom": {"50 K": 25, "100 K": 20, "200 K": -3, "298 K": -37, "600 K": -185, "1000 K": -441}, "vibrational_entropy_J_per_K_mol_atoms": {"50 K": 4.6, "100 K": 14.1, "200 K": 28.5, "298 K": 37.8, "600 K": 54.9, "1000 K": 67.6}, "isochoric_heat_capacity_J_per_K_mol_atoms": {"50 K": 9.1, "100 K": 17.9, "200 K": 22.8, "298 K": 23.9, "600 K": 24.7, "1000 K": 24.9}, "isochoric_specific_heat_at_298_K_J_per_g_K": 0.411, "mean_on_site_force_constant_N_per_m": {"Sr": 70, "Eu": 67, "Cl": 55}, "rms_displacement_along_one_axis_at_298_K_Å": {"Sr": 0.114, "Eu": 0.115, "Cl": 0.123}, "rms_displacement_along_one_axis_at_0_K_Å": {"Sr": 0.046, "Eu": 0.041, "Cl": 0.059}, "rms_displacement_by_axis_at_298_K_Å": {"Sr": {"c": 0.114, "perpendicular to c": 0.114}, "Eu": {"c": 0.116, "perpendicular to c": 0.115}, "Cl": {"c": 0.123, "perpendicular to c": 0.123}}}, "structure": {"cell": {"a": 6.938, "c": 13.875}, "sites": [["Sr", "2a", 0, 0, 0], ["Sr", "4d", 0, 0.5, 0.25], ["Eu", "2b", 0, 0, 0.5], ["Cl", "16m", 0.2493, 0.2493, 0.3753]], "relaxed_in": "r²SCAN+rVV10", "starting_structure": "a calculated one, made by putting other elements into a structure from the Materials Project or the Crystallography Open Database and relaxing it with the learned potential PET-OMat"}, "ground_state": {"method": "r²SCAN+rVV10", "program": "dft", "energy_above_hull_meV_per_atom": 13, "magnetic_order": "ferromagnetic", "kind_of_order_is_decided_in_this_method": false}, "notes_on_the_results": {"notes": ["The zone's boundary is listed only where a wave doubles the cell. The softest mode there has 49% of its kinetic energy on Eu, 31% on Cl and 20% on Sr, and moves the atoms mostly perpendicular to c. Eu moves furthest.", "The spectrum has no gap wider than 6 cm⁻¹.", "The forces are those of its calculated ferromagnetic order at 0 K.", "The remaining notes are on the crystal's structure and ground state.", "The magnetic order is undecided, since the lowest states are too close to rank with confidence.", "The gap depends on the order: in r²SCAN+rVV10 and on the same k-points, another state, with opposed spins and no net moment, has a gap that is 0.08 eV wider."]}, "run_times": {"this_property": ["r²SCAN+rVV10 single point, 33 runs (spin-polarised): from 19 s (12 atoms, 128 k-points) to 3.5 min (24 atoms, 64 k-points) on 16 vCPUs, summing to 46 min.", "PBEsol+U single point, 2 runs (12 atoms, spin-polarised): 11 s (32 k-points) and 16 s (147 k-points) on 4 vCPUs (Intel Xeon).", "PBEsol+U relaxation (12 atoms, 32 k-points, spin-polarised, 4 steps): 13 s on 4 vCPUs (Intel Xeon).", "PBEsol+U single point with band energies, 2 runs (12 atoms, 147 k-points, spin-polarised): 24 s (bands at 6 k-points) and 39 s (bands at 28 k-points) on 4 vCPUs (Intel Xeon).", "PBEsol+U DFPT permittivity and Born charges with their ground state (12 atoms, 32 k-points, further k-points of its own for the field's response, spin-polarised): 36 s on 16 vCPUs (Intel Xeon).", "phonopy, phonon spectrum and thermal properties from given force constants (12 atoms): 3 s on 4 vCPUs (AMD EPYC).", "phonopy, phonon density of states from given force constants (12 atoms): 2 s on 4 vCPUs (AMD EPYC).", "phonopy, phonon dispersion from given force constants (12 atoms): 2 s on 4 vCPUs (AMD EPYC).", "Together these used 13 vCPU-hours."]}}